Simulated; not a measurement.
{"series": "The electrons' wind on dissolved Hf in conductors for wiring", "what_changes": "the conductor, and the jump where it has several", "about": "These values are gathered from the members' own records, and the series may have further members that aren't given here. A pair of members is compared in the methods that have both. The methods disagree on it if two put it in opposite orders, each by more than any stated margin, and it's otherwise too close to tell if one is within that margin. Signs are counted likewise. A percentage is null where the mean size is within the margin. Agreement between methods doesn't show that they're right.", "quantities": [{"quantity": "the wind's coefficient K, in µΩ·cm, for a current along the jump", "methods_and_checks": ["By our own script, with one relaxation time, on Hamiltonians from plane-wave PAW DFT, for a named jump into a vacancy in the bulk. K is the current's work over the whole jump, divided by the jump's length, the charge e and the current density. It's negative where the atom is pushed along the electrons' flow, towards the anode, and K over the metal's resistivity is the wind's part of this jump's effective charge Z*. The field's direct force isn't in it. An element's measured Z* combines all the jumps that carry it through the crystal, and a solute's also has the flow of vacancies around it. This method missed its lab check. Against 14 firmly measured effective charges times resistivities, nearly all in noble or simple metals, the main method had the wrong sign in 1 (sodium, whose cold cell distorted), and erred by a factor of 1.7 on average, with a wrong sign counted as tenfold. Against 14 less certain ones it had the wrong sign in 4, and the factor was 3.3. In transition metals its sign was wrong in 3 of 4. Most measurements include the direct force, and laboratories differ severalfold. We found none for Ru, Mo, Rh, Ir, W or a compound."], "members": [{"member": "Hf's jump of 2.53 Å along [0 0.5 0.5] in Cu", "note": "Even the cell's outer half moves by 0.07 Å (rms), so the strain fills the cell. ", "r²SCAN": -199.0, "PBEsol": -205.0, "RPBE": -209.0, "LAK": -190.0}, {"member": "Hf's jump of 2.64 Å along [0.33 0.67 0.5] in Ru", "note": "With its copies this jump leads through the whole crystal. For a current along c, r²SCAN gives 76. For a current across c, r²SCAN gives 100. K's real sign may be the opposite, since this method often had the wrong sign against the few, uncertain measurements in transition metals.", "r²SCAN": 85.0, "PBEsol": 78.0, "RPBE": 82.0, "LAK": 92.0}, {"member": "Hf's jump of 2.69 Å along [0 0.5 0.5] in Rh", "note": "K's real sign may be the opposite, since this method often had the wrong sign against the few, uncertain measurements in transition metals.", "r²SCAN": 65.0, "PBEsol": 68.0, "RPBE": 68.0, "LAK": 61.0}, {"member": "Hf's jump of 2.70 Å along [1 1 0] in Ru", "note": "With its copies this jump leads only within layers. K's real sign may be the opposite, since this method often had the wrong sign against the few, uncertain measurements in transition metals.", "r²SCAN": 60.0, "PBEsol": 54.0, "RPBE": 60.0, "LAK": 68.0}, {"member": "Hf's jump of 2.72 Å along [0 0.5 0.5] in Ir", "note": "K's real sign may be the opposite, since this method often had the wrong sign against the few, uncertain measurements in transition metals.", "r²SCAN": 80.0, "PBEsol": 82.0, "RPBE": 82.0, "LAK": 79.0}, {"member": "Hf's jump of 2.73 Å along [0.5 0.5 0.5] in Mo", "note": "K's real sign may be the opposite, since this method often had the wrong sign against the few, uncertain measurements in transition metals.", "r²SCAN": 70.0, "PBEsol": 72.0, "RPBE": 72.0, "LAK": 68.0}, {"member": "Hf's jump of 2.86 Å along [0.5 0.5 0.5] in Ta", "note": "K's real sign may be the opposite, since this method often had the wrong sign against the few, uncertain measurements in transition metals.", "r²SCAN": 66.0, "PBEsol": 74.0, "RPBE": 66.0, "LAK": 35.0}, {"member": "Hf's jump of 2.74 Å along [0.5 0.5 0.5] in W", "note": "K's real sign may be the opposite, since this method often had the wrong sign against the few, uncertain measurements in transition metals.", "r²SCAN": 46.0, "PBEsol": 59.0, "RPBE": 53.0, "LAK": 37.0}, {"member": "Hf's jump of 2.83 Å along [0 0.5 0.5] in Al", "r²SCAN": -642.0, "PBEsol": -656.0, "RPBE": -624.0, "LAK": -623.0}, {"member": "Hf's jump of 2.86 Å along [0.5 0.5 0.5] in Nb", "note": "K's real sign may be the opposite, since this method often had the wrong sign against the few, uncertain measurements in transition metals.", "r²SCAN": 77.0, "PBEsol": 72.0, "RPBE": 76.0, "LAK": 81.0}, {"member": "Hf's jump of 2.58 Å along [0.5 0.5 0.5] in V"}, {"member": "Hf's jump of 2.77 Å along [0 0.5 0.5] in Pd"}, {"member": "Hf's jump of 2.79 Å along [0 0.5 0.5] in Pt"}, {"member": "Hf's jump of 2.90 Å along [0 0.5 0.5] in Ag", "r²SCAN": -490.0, "PBEsol": -439.0, "RPBE": -513.0, "LAK": -589.0}, {"member": "Hf's jump of 2.92 Å along [0 0.5 0.5] in Au", "note": "Even the cell's outer half moves by 0.07 Å (rms), so the strain fills the cell. ", "r²SCAN": -244.0, "PBEsol": -212.0, "RPBE": -252.0, "LAK": -321.0}]}]}